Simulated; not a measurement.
{"formula": "La4Si2O7S3", "space_group": "I4_1/amd", "property": "point defect", "of": {"defect": "P on Si's site"}, "method": {"name": "HSE06 supercell at one k-point, with the atoms held where r²SCAN left them after a search in PBEsol, and corrected for its size", "program": "VASP 6.6.1, with our DFT code for the band gap and the permittivities, and pydefect 0.10.1 for the correction"}, "notes": ["Charges from +1 to −1 were calculated, in a supercell of 64 atoms whose images lie 11.2 Å apart. There, at one mean-value k-point, away from Γ, VASP relaxed eleven defect structures with PBEsol, and then, with r²SCAN, the best at each charge that the defect held. A relaxation stops, often at its first step in the second functional, once it is predicted to gain under 4 meV more in the first or 8 meV in the second, and that gain is counted. One that runs out of steps may have up to 50 meV left. The size correction (after Kumagai and Oba) uses a static permittivity of 17.3 to 18.4 by axis.", "Only the nearest neighbours are listed, so longer bonds may be left out.", "The remaining notes are on the crystal's structure and ground state.", "The gap in r²SCAN is typically 20 to 30% too narrow, by our tests."], "caution": "Some of these results are doubtful; see the notes after them.", "values": {"host_band_gap_eV": 3.74, "stable_charges": null, "transition_levels": [{"charges": "+1/-1", "above_valence_band_eV": null, "below_conduction_band_eV": null}]}, "structure": {"origin_choice": 2, "cell": {"a": 12.159, "c": 14.443}, "sites": [["La", "16g", 0.1709, 0.4209, 0.875], ["La", "16h", 0, 0.0124, 0.3424], ["Si", "16h", 0, 0.1266, 0.0977], ["O", "8e", 0, 0.25, 0.1435], ["O", "16h", 0, 0.0264, 0.1742], ["O", "32i", 0.1164, 0.11, 0.044], ["S", "4a", 0, 0.75, 0.125], ["S", "4b", 0, 0.25, 0.375], ["S", "16f", 0.3506, 0, 0]], "relaxed_in": "r²SCAN", "starting_structure": "a measured one from the Crystallography Open Database"}, "ground_state": {"method": "r²SCAN", "program": "our DFT code", "energy_above_hull_meV_per_atom": 0, "magnetic_order": "none"}, "notes_on_the_results": {"notes": ["VASP then ran HSE06 on two of the defect's structures and on the perfect cell, with the atoms held. Those are the states that were stable in r²SCAN or might become so, and the hybrid hasn't tested any other charge. The valence-band top is the perfect cell's highest level, moved by r²SCAN's step from its k-point to the true top, and the gap of 3.7 eV is HSE06's by our DFT code.", "As the Fermi level rises through the gap, the defect's charge seems to go from +1 to −1. (+1/−1) isn't settled: at a charge of 0, the search for a trapped electron found only one that has at most a quarter of its orbital on any one atom, and whose depth this method can't give. Such a carrier can still be a small polaron that one atom shares with its neighbours. By r²SCAN or r²SCAN+rVV10, with the self-interaction taken out, most that we examined had over two thirds of their orbital on seven atoms. Whatever that state's energy, the charges +1 and −1 cross 3.14 eV above the valence-band top and 0.60 eV below the conduction-band bottom, so the donor level is at least that deep. The charge of −1 may not be stable at all, since the state at a charge of 0 may lie lower.", "Counting from the valence-band top, the study from r²SCAN's energies, in the same gap, has (+1/−1) unsettled at 3.05 eV.", "At a charge of +1, it has 4 O at 1.53 to 1.56 Å, where Si had 4 O at 1.63 Å. At a charge of −1, it has 3 O at 1.59 to 1.65 Å, where Si had 4 O at 1.63 Å (of which 1 O is now 3.30 Å away), and lies 1.2 Å off the site.", "Much of the conduction-band bottom lies on La, whose 4f levels r²SCAN misplaces, so the defect's levels are less sure than usual.", "HSE06 often makes so wide a gap too narrow, by a few tenths of an eV or, in the widest, by over 2 eV, so levels may lie further from one edge or both than is given, and one just inside the true gap may be missed."], "on_the_method": {"known_error": "Twenty donors' levels were 0.13 eV from measured ones on average, but the eight deeper than 0.1 eV were 0.3 off and the worst 1.2."}}, "run_times": {"this_property": ["Our DFT code, r²SCAN single point (64 atoms, 2×2×2 k-mesh): 18 s on 4 vCPUs (AMD EPYC 9R45).", "Our DFT code, HSE06 single point with band energies (64 atoms, 2×2×2 k-mesh, bands at 1 k-point): 7.5 min on 32 vCPUs (Intel Xeon).", "Our DFT code, r²SCAN single point with band energies (64 atoms, 16 k-points, bands at 4 k-points): 15 s on 16 vCPUs (Intel Xeon).", "Our DFT code, r²SCAN DFPT Γ-point phonons, permittivity and Born charges with their ground state (64 atoms, 16 k-points, further k-points of its own for the field's response): 5.3 min on 16 vCPUs (AMD EPYC).", "pydefect, finite-size charge corrections, 22 runs: 2 to 3 s each on 4 vCPUs, summing to 56 s.", "Its runs, timed or not, include those on the perfect crystal, and the semilocal search for the defect's structures."]}}